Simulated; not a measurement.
{"formula": "Zr2TiS6", "space_group": "C2/m", "property": "electric field gradients and quadrupole couplings", "method": {"name": "r²SCAN+rVV10", "program": "dft", "known_error": "In our tests on 74 crystals, 83 quadrupole couplings of various elements lay typically 10% from the measured ones, and within 25% four times in five, though small ones can be far off."}, "notes": ["The gradients are for atoms at rest. Vzz is the tensor's principal value of largest size. A coupling is the size of eQVzz/h, for the isotope's tabulated quadrupole moment Q (Stone, IAEA, INDC(NDS)-0833, 2021). A site's number counts its element's sites in the structure's order."], "caution": "Some of these results are doubtful; see the notes after them.", "values": {"sites": {"Zr": {"Vzz_1e21_V_per_m2": -1.47, "asymmetry": 0.48, "isotope": "91Zr", "quadrupole_coupling_size_MHz": 6.24, "highest_NQR_line_MHz": 1.8}, "Ti": {"Vzz_1e21_V_per_m2": -1.81, "asymmetry": 0.11, "Vzz_axis": "at 22° to its shortest bond (to S)", "isotope": "49Ti", "quadrupole_coupling_size_MHz": 10.8, "highest_NQR_line_MHz": 2.31}, "S1": {"Vzz_1e21_V_per_m2": 1.58, "asymmetry": 0.36, "isotope": "33S", "quadrupole_coupling_size_MHz": 2.65, "highest_NQR_line_MHz": 1.35}, "S2": {"Vzz_1e21_V_per_m2": 0.56, "asymmetry": 0.82, "isotope": "33S", "quadrupole_coupling_size_MHz": 0.939, "highest_NQR_line_MHz": 0.519}, "S3": {"Vzz_1e21_V_per_m2": -2.27, "asymmetry": 0.92, "isotope": "33S", "quadrupole_coupling_size_MHz": 3.81, "highest_NQR_line_MHz": 2.16}}}, "structure": {"cell": {"a": 13.212, "b": 3.594, "c": 8.53, "beta": 105.11}, "sites": [["Zr", "4i", 0.3338, 0, 0.6734], ["Ti", "2a", 0, 0, 0], ["S", "4i", 0.0252, 0, 0.2927], ["S", "4i", 0.3074, 0, 0.3625], ["S", "4i", 0.3699, 0, 0.9804]], "relaxed_in": "r²SCAN+rVV10", "starting_structure": "a calculated one from the Alexandria database"}, "ground_state": {"method": "r²SCAN+rVV10", "program": "dft", "energy_above_hull_meV_per_atom": 19, "magnetic_order": "none"}, "notes_on_the_results": {"notes": ["Where the asymmetry is near 1, Vzz's sign and axis say little.", "The remaining notes are on the crystal's structure and ground state.", "At its size, the gap in r²SCAN+rVV10 is typically 20 to 40% too narrow, by our tests, and can be under half the real one."]}, "run_times": {"this_property": ["r²SCAN+rVV10 single point with electric field gradients (9 atoms, 225 k-points): 7 s on 16 vCPUs (AMD EPYC)."]}}